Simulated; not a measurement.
{"formula": "Sb2Se3", "space_group": "Pnma", "property": "sound speeds, the Debye temperature, and rough estimates of the thermal conductivity", "method": {"name": "Christoffel's equation for sound, starting from the crystal as relaxed in r²SCAN+D3", "program": "dft", "run_in": "r²SCAN+D3", "by_quantity": ["Debye temperature, longitudinal speed of sound, transverse speed of sound: r²SCAN+D3, from the elastic constants"], "in_general": "The elastic constants, from strained cells in the ground state's own method, give the speeds and the Debye temperature. Cahill's model gives the conductivity of a glass, and Slack's formula a rough one for the crystal, with no scattering calculated and the anharmonicity guessed from Poisson's ratio. In our test on 51 measured crystals, with r²SCAN's elastic constants, Slack's was typically off by a factor of 2.6, either way. The ground state's own program gives the stresses. Our own scripts fit the elastic constants to them, and apply the published formulas."}, "notes": ["Its strongest bonds join up in one direction at most, so the forces between its chains, molecules, ions or lone atoms set most of its speeds. Vibrations, which are left out, would soften those forces."], "structure": {"cell": {"a": 12.003, "b": 3.985, "c": 11.593}, "sites": [["Sb", "4c", 0.0305, 0.25, 0.1709], ["Sb", "4c", 0.3552, 0.25, 0.9616], ["Se", "4c", 0.053, 0.25, 0.6286], ["Se", "4c", 0.2104, 0.25, 0.3062], ["Se", "4c", 0.3721, 0.25, 0.5542]], "relaxed_in": "r²SCAN+D3", "starting_structure": "a measured one from the Crystallography Open Database"}, "values": {"longitudinal_sound_speed_of_a_polycrystal_in_km/s": 2.78, "shear_sound_speed_of_a_polycrystal_in_km/s": 1.56, "Debye_mean_of_the_sound_speeds_in_km/s": 1.67, "highest_sound_speed_in_any_direction_in_km/s": 3.8, "lowest_sound_speed_in_any_direction_in_km/s": 0.99, "acoustic_impedance_of_a_polycrystal_in_MRayl": 16.0, "Debye_temperature_from_the_elastic_constants_in_K": 165, "least_lattice_thermal_conductivity_at_300_K_by_Cahill's_model_in_W/(m_K)": 0.35, "lattice_thermal_conductivity_at_300_K_by_Slack's_formula_in_W/(m_K)": 0.7}, "notes_on_the_results": {"notes": ["Sound, from the elastic constants by the DFT code's r²SCAN+D3: in a polycrystal 2.78 km/s lengthwise and 1.56 in shear, from a bulk modulus of 25.9 GPa, a shear modulus of 14.0 GPa and a density of 5.75 g/cm³. Its acoustic impedance is 16.0 MRayl.", "The three waves' speeds in km/s are 2.26, 1.67 and 0.99 along a; 3.80, 2.09 and 0.99 along b; 2.71, 2.09 and 1.67 along c. Over all directions they range from 0.99 to 3.80.", "Debye temperature: 165 K, from a mean speed of 1.67 km/s, which is over the single crystal's directions and weights the slowest waves most.", "Cahill's model gives 0.35 W/(m K) at 300 K for the conductivity that its lattice would have as a glass, which is roughly the least that it could have.", "Slack's formula gives 0.72 W/(m K) at 300 K, for 20 atoms in the primitive cell and a Grüneisen parameter of 1.61, which is only guessed from Poisson's ratio, 0.27. No scattering of phonons was calculated."]}, "run_times": {"this_calculation": ["r²SCAN+D3 relaxation in a fixed cell for the elastic constants, 7 runs (20 atoms, 32 k-points): from 36 s (3 steps) to 4.3 min (7 steps) on 16 vCPUs (Intel Xeon), summing to 16 min."]}}